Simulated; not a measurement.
{"formula": "Cs2B2S3O13", "space_group": "P2_1/c", "property": "orbital make-up of the electronic states", "method": {"name": "r²SCAN, with Löwdin's projections of the states", "program": "our DFT code", "known_error": "In our tests on 61 crystals, our DFT code and VASP agreed within 0.05 eV on a centre and 1 point on a share nine times in ten, but another choice of orbitals often changes a share by 10 to 60% of itself, and typically moves a centre by 0.1 eV, or by 0.3 for an early metal's d and 0.7 for a metal's p."}, "notes": ["Our DFT code projects the states on free atoms' orbitals, made orthogonal by Löwdin's method, and our own script averages over energy, so counts and shares are approximate.", "A shell's centre is the mean energy of the middle 80% of its filled states, over all its element's atoms, and its marks are the means around their 10% and 90% points. Its count includes its share of the bonds, so a formally empty shell has one too.", "Energies are from the valence-band top, and states are counted down to −12 eV, or −17 for Cs 5p. A shell may have gaps between its marks, so its centre is a mean and needn't be a level. Weight in a distant band can pull a mark far out, and the centre too.", "The shares of the highest filled and the lowest empty state are means over any states that are degenerate with them. Those within 0.3 eV can differ, since a flatter band nearby can outweigh that state.", "The empty d shell of Cs isn't projected on, so the other atoms' shares take in part of that weight.", "These states are calculated without spin–orbit coupling, which would split Cs 5p.", "The remaining notes are on the crystal's structure and ground state.", "The gap in r²SCAN is typically 20 to 30% too narrow, by our tests."], "caution": "Some of these results are doubtful; see the notes after them.", "structure": {"cell": {"a": 14.856, "b": 6.732, "c": 12.498, "beta": 104.34}, "sites": [["Cs", "4e", 0.0082, 0.2263, 0.1377], ["Cs", "4e", 0.3823, 0.1711, 0.2359], ["B", "4e", 0.2518, 0.6368, 0.9806], ["B", "4e", 0.2577, 0.5474, 0.3761], ["S", "4e", 0.1786, 0.2416, 0.4537], ["S", "4e", 0.1927, 0.6842, 0.1664], ["S", "4e", 0.4142, 0.7453, 0.458], ["O", "4e", 0.0912, 0.1889, 0.8859], ["O", "4e", 0.1001, 0.6584, 0.0973], ["O", "4e", 0.1855, 0.0222, 0.4248], ["O", "4e", 0.1923, 0.2314, 0.0705], ["O", "4e", 0.206, 0.5236, 0.2567], ["O", "4e", 0.2171, 0.6792, 0.4365], ["O", "4e", 0.2155, 0.6241, 0.7154], ["O", "4e", 0.2605, 0.164, 0.917], ["O", "4e", 0.2654, 0.6229, 0.1036], ["O", "4e", 0.344, 0.5865, 0.9613], ["O", "4e", 0.3556, 0.5939, 0.3761], ["O", "4e", 0.4457, 0.6571, 0.5654], ["O", "4e", 0.4823, 0.6755, 0.9063]], "relaxed_in": "r²SCAN", "starting_structure": "a calculated one from the Materials Project"}, "values": {"filled_shells": {"Cs 5p": {"electrons_per_atom": 6.0, "centre_eV": -5.26, "lower_mark_eV": -6.0, "upper_mark_eV": -4.4}, "B 2p": {"electrons_per_atom": 1.1, "centre_eV": -6.67, "lower_mark_eV": -10.1, "upper_mark_eV": -2.7}, "S 3p": {"electrons_per_atom": 1.3, "centre_eV": -6.17, "lower_mark_eV": -9.5, "upper_mark_eV": -2.8}, "O 2p": {"electrons_per_atom": 4.9, "centre_eV": -2.81, "lower_mark_eV": -7.5, "upper_mark_eV": -0.3}}, "shares_within_0.3_eV_of_the_valence_band_top_percent": {"O 2p": 98, "the rest": 2}, "shares_within_0.3_eV_of_the_conduction_band_bottom_percent": {"O 2p": 5, "B 2p": 1, "the rest": 94}, "shares_of_the_highest_filled_state_percent": {"O 2p": 98, "the rest": 2}, "shares_of_the_lowest_empty_state_percent": {"O 2p": 4, "the rest": 95}}, "ground_state": {"method": "r²SCAN", "program": "our DFT code", "energy_above_hull_meV_per_atom": 0, "magnetic_order": "none"}, "notes_on_the_results": {"notes": ["What a shell has below the lowest energy that is counted, as in the 2s bands of N, O and F, is left out, so its count can be short. That limit may run through a band here, so the marks and centres of B 2p may depend on it.", "The highest energy at which Cs 5p holds most of the states is −4.77 eV, and the next band begins 0.05 eV above that.", "The rest of the states lies in shells that aren't named, such as most elements' outer s, or in no orbital, as between the atoms. At the conduction-band bottom it is so large that the named shells are a poor description. Most metals' empty p shells aren't projected on, so their neighbours' counts and shares take in part of that weight."]}, "run_times": {"this_property": ["Our DFT code, r²SCAN single point with density of states (80 atoms, 36 k-points, 180-point k-mesh for the density of states): 7.6 min on 16 vCPUs (Intel Xeon)."]}}